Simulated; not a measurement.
{"formula": "ZrBr", "space_group": "R-3m", "property": "electron–phonon coupling and superconductivity", "method": {"name": "An attempt at harmonic phonons and their coupling to the electrons by linear response in r²SCAN, without spin–orbit coupling, and then at the isotropic Eliashberg equations, with an assumed μ* of 0.13, the conventional value (arXiv:cond-mat/9604124), which we take at the phonons' root mean square energy", "program": "dft"}, "notes": ["The DFT code relaxed the crystal again in r²SCAN, where its volume is 4.1% larger and its cell's proportions change by 2%. Linear response gave its harmonic phonons and their coupling to the electrons, on a mesh that stands for a supercell 13 Å wide. The electrons' smearing of 0.4 eV, with which the phonons were calculated, can hide a weak charge-density wave. For the sums over the Fermi surface, the phonons and their coupling were interpolated onto a much denser mesh.", "The second relaxation and the linear response have no dispersion forces."], "caution": "Some of these results are doubtful; see the notes after them.", "values": {"electron_phonon_coupling_lambda": null, "superconducting_temperature_K": null}, "structure": {"cell": {"a": 3.516, "c": 28.12}, "sites": [["Zr", "6c", 0, 0, 0.2082], ["Br", "6c", 0, 0, 0.3915]], "relaxed_in": "r²SCAN+rVV10", "starting_structure": "a calculated one from the Materials Project"}, "ground_state": {"method": "r²SCAN+rVV10", "program": "dft", "energy_above_hull_meV_per_atom": 0, "magnetic_order": "none"}, "notes_on_the_results": {"notes": ["No value is given. It is a semimetal or a poor metal, with a plasma energy of 0.3 eV in r²SCAN, whose few carriers depend too much on the functional and the mesh.", "The run's numbers follow all the same. They may be far off.", "Coupling: λ = 0.63, with 0.15 states per eV per atom at r²SCAN's Fermi level. The phonons that couple have a logarithmic mean of 1.7 meV and a root mean square of 10.8 meV, so λ⟨ω²⟩ = 74 meV². That product goes inversely as the mass of the atoms that move, so it weighs light atoms most, and compares the strength of scattering only between crystals of like masses. The highest phonon is 32.1 meV.", "Phonons under 1.2 meV give half of λ. Phonons this soft may be real, or too soft. In our test, r²SCAN gave Cd such phonons, and over twice its measured λ. By wavevector, under 1% of the zone gives half. The three lowest of the 12 branches give 84%. By the atoms that move, Zr gives 0.36 and Br gives 0.27.", "Transition: the isotropic Eliashberg equations give 0.26 K with an assumed repulsion of μ* = 0.13 at the phonons' root mean square energy, 0.36 K with 0.10 and 0.18 K with 0.16. McMillan's formula gives 0.38 K, and Allen and Dynes's 0.39 K.", "The anisotropic equations, which let the gap vary over the Fermi surface as it can in a clean crystal, and follow the density of states away from the Fermi level, give 0.12 K. At a quarter of that temperature, the middle 90% of the states at the Fermi level have gaps of 0.011 to 0.022 meV, a spread of 59% of their mean. With a transition under 1 K, that spread is unsure, and isn't among the values.", "The coupling makes the electrons 1 + λ = 1.63 times as heavy, and with that their heat capacity over the temperature is γ = 1.16 mJ/(mol K²) per formula unit. The bands alone give a plasma energy of E = 0.3 eV and a Fermi speed of v = 0.08 × 10⁶ m/s, in the mean over directions. Without defects, the London penetration depth is then ħc√(1 + λ)/E = 847 nm. Mitrović's fit gives a superconducting gap of Δ = 0.0395 meV for the isotropic transition, and so a coherence length of ħv/(πΔ(1 + λ)) = 249 nm.", "With an eighth of the points on the mesh for the Fermi surface, λ comes out 22% lower, and the transition 0.3 K lower. The density of states on the mesh for the Fermi surface is 90% above the converged one, so λ is probably about as much too high. The figure that is given for the states at the Fermi level is the converged one, and not the mesh's. The phonons' own mesh wasn't refined. At q = (0, 0, 1.5) and q = (0.5, 0, 0.5) in the reciprocal axes of the cell that is given, where a distortion would double the primitive cell, the phonons are merely interpolated, so an instability there could be missed.", "The remaining notes are on the crystal's structure and ground state.", "The crystal's relaxation began in space group C2/m with 4 atoms in the primitive cell, and ended within 0.03 Å of the higher symmetry of space group R-3m.", "The ground state's bands, in r²SCAN+rVV10, touch or overlap only slightly, and that functional can close a real gap."], "on_the_method": {"known_error": "In our tests on 39 superconductors it gave 0.3 to 5.5 times the measured transition temperature, and typically 1.3 times, on 20 its λ was typically 1.5 times the value inferred from experiment, and a few metals that hardly superconduct, or don't, got transitions of up to 12 K. Those runs had passed the checks that this one failed."}}, "run_times": {"this_property": ["r²SCAN single point (4 atoms, 100 k-points): 5 s on 4 vCPUs (Intel Xeon).", "r²SCAN relaxation (4 atoms, 432 k-points, 7 steps): 17 s on 4 vCPUs (Intel Xeon).", "r²SCAN relaxation (4 atoms, 2,700 k-points, 2 steps): 8 s on 16 vCPUs (Intel Xeon).", "r²SCAN DFPT electron–phonon coupling with its ground state, Boltzmann resistivity and Eliashberg equations (4 atoms, 432 k-points, 16-point q-mesh, 8,192-point fine k- and q-mesh): 49 min on 16 vCPUs (Intel Xeon).", "Together these used 13 vCPU-hours."]}}